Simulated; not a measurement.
{"formula": "ThV2Si2C", "space_group": "P4/mmm", "property": "magnetic ground state among collinear orders", "method": {"name": "r²SCAN", "program": "dft", "known_error": "On metals of V to Ni other than oxides and halides in our tests, it told rightly whether a magnet has a net moment or is an antiferromagnet in 82 of 96, made strong magnets' net moments 14% too large on average, and gave moments to 13 of 22 that have no magnetic order. Its competing phases and elements may have used any of our builds. Put on one zero, their energies agreed within 0.13 meV per atom in nine of ten, but about one magnetic run in fifty ended in another state."}, "notes": ["The moments are spins alone, and a site's is that within a sphere whose radius is about 0.4 of its atom's shortest bond.", "The values with spin–orbit coupling rest on a further run, with no atom moved and the spins started along c. All the others leave it out.", "Plain r²SCAN's moments in the antiferromagnetic metals that we tested were about right where the measured ones are large, but 1 to 2 μB too high where those are about 2 μB or less. Plain r²SCAN also gives moments, small or large, to many metals that have no magnetic order."], "caution": "Some of these results are doubtful; see the notes after them.", "values": {"magnetic_order": "antiferromagnetic", "kind_of_order_is_decided_in_this_method": false, "net_moment_μB_per_formula_unit": 0.0, "site_moments_μB": {"V": [0.48, -0.48], "C": [0.07, -0.07]}, "with_spin_orbit": {"sizes_of_spin_moments_μB": {"V": 0.48}}, "without_it_on_the_same_k_points": {"sizes_of_spin_moments_μB": {"V": 0.48}}, "list_of_orders": [{"order": "the ground state's order (spins opposed in none of the V–V pairs at 2.89 Å and all at 5.44 Å)", "energy_meV_per_magnetic_atom": -3.5}, {"order": "spins opposed in none of the V–V pairs at 2.89 Å and half at 5.44 Å", "energy_meV_per_magnetic_atom": -0.5}, {"order": "parallel spins", "energy_meV_per_magnetic_atom": 0}, {"order": "spins opposed in half of the V–V pairs at 2.89 Å and none at 5.44 Å", "energy_meV_per_magnetic_atom": 5.4}, {"order": "spins opposed in all of the V–V pairs at 2.89 Å and none at 5.44 Å", "energy_meV_per_magnetic_atom": 11.3}]}, "structure": {"cell": {"a": 4.088, "c": 5.436}, "sites": [["Th", "1a", 0, 0, 0], ["V", "2e", 0, 0.5, 0.5], ["Si", "2h", 0.5, 0.5, 0.2213], ["C", "1b", 0, 0, 0.5]], "relaxed_in": "r²SCAN", "starting_structure": "a calculated one from the Alexandria database"}, "ground_state": {"method": "r²SCAN", "program": "dft", "energy_above_hull_meV_per_atom": 0}, "notes_on_the_results": {"notes": ["By their coarse meshes of k-points, the list's energies can be several meV off.", "The magnetic order is undecided, since the lowest states are too close to rank with confidence. One of them has a net moment of 1.3 μB per formula unit, and the values are for another. Spins are parallel out to 4.09 Å, and opposed in all of the V–V pairs at 5.44 Å and in none at 5.78 Å. The spins form alternating (001) layers, 5.4 Å apart.", "This is the lowest state found from 11 collinear starts. The list's distances and energies, per V, are from rougher runs with fewer k-points, on the structure relaxed from parallel spins. With the full k-points, and relaxed only where that promised a gain, this state lies 1.2 meV per V below parallel spins. Relaxing this order promised next to no gain, so its structure is the one to which the parallel start relaxed. The list leaves out further states, from +11.1 up."]}}